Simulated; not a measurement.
{"formula": "Y6Ag5", "space_group": "Immm", "property": "optical response and colour of a metal", "method": {"name": "r²SCAN", "program": "dft", "known_error": "In our tests on 21 metals, its reflectance near 633 nm missed the measured one by 4 percentage points in the median, but by 19 to 28 in copper, TiN and AuAl₂, and in an earlier test by 38 in VN."}, "notes": ["The spectrum is that of independent particles, without local fields or spin–orbit coupling. The free electrons' damping isn't calculated, but taken as 0.1 eV. The transitions between bands are smeared by 0.1 eV, and their lifetimes, which would smooth peaks and dips, are left out.", "A reflectance is a flat surface's at normal incidence, and the colour is that of its mirror reflection in daylight. They and ε are means over polarisations. The film is free-standing and has that mean ε, and the sunlight is AM1.5G. The sphere is far smaller than the wavelength, and a value for a range is a mean over photon energy.", "r²SCAN puts the filled d bands of Ag too high, so any transitions from them begin too low, in a true metal by some tenths of an eV.", "The lowest plasmon is taken as the first energy at which ε₁ rises through zero with an ε₂ under 2, or under 5 if that zero is sharp. The strongest peak of energy loss can lie far higher. Over 8 eV ε₁ often grazes zero, so the plasmon can be many eV wide, and another zero could have counted. Its energy hasn't been tested against measurement."], "structure": {"cell": {"a": 5.078, "b": 7.245, "c": 15.199}, "sites": [["Y", "4g", 0, 0.2519, 0], ["Y", "8l", 0, 0.2481, 0.3366], ["Ag", "2b", 0, 0.5, 0.5], ["Ag", "4i", 0, 0, 0.1702], ["Ag", "4j", 0.5, 0, 0.3281]], "relaxed_in": "r²SCAN", "starting_structure": "a calculated one from the Alexandria database"}, "values": {"unscreened_plasma_energy_of_free_electrons_eV": 3.16, "least_unscreened_plasma_energy_over_polarisations_eV": 2.41, "polarisation_of_plasmon_and_onset": "along b", "lowest_plasmon_eV": 11.47, "interband_onset_eV": null, "reflectance_percent": {"450 nm": 36, "550 nm": 47, "633 nm": 54, "650 nm": 55}, "permittivity_at_633_nm": {"ε1": -4.6, "ε2": 8.4}, "interband_ε2": {"0.5 eV": 102, "0.75 eV": 52, "1 eV": 27, "1.25 eV": 16, "1.5 eV": 10, "2 eV": 8.1, "3 eV": 5.8, "5 eV": 4.9}, "plasmonic_quality_−ε1/ε2_at_633_nm": 0.55, "colour_CIELAB": {"L*": 74, "a*": 3, "b*": 13, "C*": 13}, "sunlight_absorbed_by_an_opaque_piece_percent": 39, "daylight_through_a_10_nm_film_percent": 49, "width_of_hyperbolic_range_eV": 0.0, "absorption_of_a_small_sphere_in_water_um2_per_um3": {"400 to 700 nm": 34, "700 to 1350 nm": 7.4}, "mean_interband_ε2_from_800_to_2500_nm": 36}, "ground_state": {"method": "r²SCAN", "program": "dft", "energy_above_hull_meV_per_atom": 70, "magnetic_order": "none"}, "notes_on_the_results": {"notes": ["The free electrons' plasma energy is 3.16 eV (3.3 along a, 3.6 along b and 2.4 along c). The plasmon is given for light polarised along b, where the crystal conducts best. That polarisation's ε₁ first rises through zero at 2.88 eV, but with an ε₂ of 5.9 that is too damped to count as a plasmon. The lowest zero that is sharp, or has little loss, is the plasmon at 11.47 eV.", "Up to 8 eV, the mean ε₂ of the transitions between bands has local peaks of 7.5 at 4.0 eV and 7.4 at 6.0 eV. For light polarised along b, the ε₂ of the transitions between bands is already over 1 at 0.3 eV, the lowest energy that is looked at, so no onset is given. A clear window, in which it stays under 1 just above the plasmon, is looked for only where the plasmon lies under 5 eV.", "At 633 nm, depending on the polarisation, it reflects 53% along a, 54% along b and 56% along c, a contrast of 3 points.", "Between 0.5 and 5 eV, a small sphere of it in water absorbs with its most prominent peak at 4.55 eV, where its cross-section for each volume is 67 μm² per μm³ and ε is −0.50 + 5.2i for the polarisation that absorbs most. The sphere's plasmon needs ε₁ near −3.5 and a small ε₂.", "From 4.54 eV to 4.69 eV, ε₁ is negative for one polarisation and positive for another, and that is the widest of several such stretches. But to count as hyperbolic it has to be larger in size than ε₂ in both, and no such range is 0.05 eV wide. Within that stretch it comes nearest at 4.60 eV, where ε is −0.36 + 4.9i along a, 0.33 + 4.7i along b and −0.15 + 5.2i along c."]}, "run_times": {"this_property": ["r²SCAN single point with independent-particle optics (11 atoms, 240 k-points, 120-point k-mesh for the optics, 190 bands, k·p interpolation between the k-points): 3.4 min on 4 vCPUs (Intel Xeon)."]}}